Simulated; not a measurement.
{"formula": "CoAs2", "space_group": "P2_1/c", "property": "orbital make-up of the electronic states", "method": {"name": "r²SCAN, with Löwdin's projections of the states", "program": "our DFT code", "known_error": "In our tests on 61 crystals, our DFT code and VASP agreed within 0.05 eV on a centre and 1 point on a share nine times in ten, but another choice of orbitals often changes a share by 10 to 60% of itself, and typically moves a centre by 0.1 eV, or by 0.3 for an early metal's d and 0.7 for a metal's p."}, "notes": ["Our DFT code projects the states on free atoms' orbitals, made orthogonal by Löwdin's method, and our own script averages over energy, so counts and shares are approximate.", "A shell's centre is the mean energy of the middle 80% of its filled states, over all its element's atoms, and its marks are the means around their 10% and 90% points. Its count includes its share of the bonds, so a formally empty shell has one too.", "Energies are from the valence-band top, and states are counted down to −12 eV, or −17 for As 4s and As 4p. A shell may have gaps between its marks, so its centre is a mean and needn't be a level. Weight in a distant band can pull a mark far out, and the centre too.", "The shares of the highest filled and the lowest empty state are means over any states that are degenerate with them. Those within 0.3 eV can differ, since a flatter band nearby can outweigh that state.", "The rest of the states lies in shells that aren't named, such as most elements' outer s, or in no orbital, as between the atoms. Most metals' empty p shells aren't projected on, so their neighbours' counts and shares take in part of that weight."], "caution": "The crystal's structure or ground state is in some doubt; see the notes after the results.", "structure": {"cell": {"a": 5.886, "b": 5.848, "c": 5.937, "beta": 115.78}, "sites": [["Co", "4e", 0.2286, 0.0012, 0.2157], ["As", "4e", 0.1571, 0.1344, 0.8259], ["As", "4e", 0.346, 0.6324, 0.1335]], "relaxed_in": "r²SCAN", "starting_structure": "a measured one from the Crystallography Open Database"}, "values": {"filled_shells": {"Co 3d": {"electrons_per_atom": 7.9, "centre_eV": -2.03, "lower_mark_eV": -4.0, "upper_mark_eV": -0.9}, "As 4s": {"electrons_per_atom": 1.7, "centre_eV": -11.12, "lower_mark_eV": -13.6, "upper_mark_eV": -6.3}, "As 4p": {"electrons_per_atom": 3.4, "centre_eV": -3.69, "lower_mark_eV": -8.0, "upper_mark_eV": -1.1}}, "shares_within_0.3_eV_of_the_valence_band_top_percent": {"As 4p": 52, "Co 3d": 39, "As 4s": 4, "the rest": 5}, "shares_within_0.3_eV_of_the_conduction_band_bottom_percent": {"Co 3d": 60, "As 4p": 32, "As 4s": 5, "the rest": 2}, "shares_of_the_highest_filled_state_percent": {"As 4p": 67, "Co 3d": 25, "As 4s": 4, "the rest": 5}, "shares_of_the_lowest_empty_state_percent": {"Co 3d": 71, "As 4p": 24, "As 4s": 5, "the rest": 1}}, "ground_state": {"method": "r²SCAN", "program": "our DFT code", "energy_above_hull_meV_per_atom": 0, "magnetic_order": "none"}, "notes_on_the_results": {"notes": ["The remaining notes are on the crystal's structure and ground state.", "In r²SCAN, a gap as narrow as this crystal's is often half the real one, or less."]}, "run_times": {"this_property": ["Our DFT code, r²SCAN single point with density of states (12 atoms, 180 k-points, 1,210-point k-mesh for the density of states): 29 s on 16 vCPUs (AMD EPYC)."]}}